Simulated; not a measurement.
{"formula": "Co3Pt5", "space_group": "P4/mmm", "property": "relaxed structure and formation energy", "method": {"name": "r²SCAN", "program": "our DFT code", "known_error": "On magnetic metals in our tests, it missed measured formation enthalpies by 0.08 eV per atom and volumes by 2% on average."}, "notes": ["A learned potential took the relaxation's first steps, and DFT finished it. No distortion of lower symmetry was looked for, except any that an order of spins or orbitals brings, so the crystal may be unstable against one.", "The values with spin–orbit coupling rest on a further run, with no atom moved and the spins started along c. All the others leave it out. In our tests on six compounds, our DFT code and VASP differed by 0.01 eV per atom on average in the coupling's effect on the formation energy.", "The hull is built from a list of measured and predicted phases of these elements, in the same method. Most of those were relaxed by a learned potential and then loosely by DFT, which in a few left the potential's cell as it was.", "In our tests the cohesive energies of 22 transition metals missed by 0.4 eV per atom on average, and a compound carries its elements' errors in proportion.", "The states at the Fermi level are averaged over about 0.1 eV.", "A label such as Co1 counts that element's sites, in the structure's order.", "The formation energy is relative to ferromagnetic fcc Co (lower in r²SCAN than its usual form) and fcc Pt.", "Our list of phases has no other structure of this formula, so none was compared.", "r²SCAN puts the magnetic metals Cr, Fe and Co too low in energy beside many of their compounds, so one that has been made can seem unstable, most of all where that element is among its competing phases. In our tests, the formation energies of CoSb, Co₂P, Zr₂Co, HfCo₂, FeGe, FeSi and Cr₃Si lay about 0.1 to 0.2 eV per atom above measured ones, but those of Pt's alloys with Cr or Fe (CrPt₃, FePt, FePt₃ and Fe₃Pt) lay about as far below.", "r²SCAN can give a metal moments that are too large, or that the real one lacks, and can choose the wrong order."], "structure": {"cell": {"a": 2.704, "c": 15.155}, "sites": [["Co", "1a", 0, 0, 0], ["Co", "2h", 0.5, 0.5, 0.3775], ["Pt", "1b", 0, 0, 0.5], ["Pt", "2g", 0, 0, 0.2593], ["Pt", "2h", 0.5, 0.5, 0.1191]], "relaxed_in": "r²SCAN", "before_relaxation": {"source": "a calculated one from the Alexandria database", "space_group": "P4/mmm", "cell": {"a": 2.717, "c": 15.242}, "sites": [["Co", "1a", 0, 0, 0], ["Co", "2h", 0.5, 0.5, 0.3778], ["Pt", "1b", 0, 0, 0.5], ["Pt", "2g", 0, 0, 0.26], ["Pt", "2h", 0.5, 0.5, 0.1189]]}}, "values": {"formation_energy_eV_per_atom": -0.149, "energy_above_hull_meV_per_atom": 1, "cohesive_energy_eV_per_atom": 5.47, "band_gap_eV": 0.0, "states_at_fermi_level_per_eV_per_atom": 0.68, "unenhanced_sommerfeld_coefficient_mJ_per_K2_per_mol_of_atoms": 1.59, "density_g_per_cm3": 17.26, "volume_Å3_per_atom": 13.85, "magnetic_order": "ferromagnetic", "kind_of_order_is_decided_in_this_method": true, "net_moment_μB_per_formula_unit": 8.01, "formation_energy_with_spin_orbit_eV_per_atom": -0.132, "band_gap_with_spin_orbit_eV": 0.0, "states_at_fermi_level_with_spin_orbit_per_eV_per_atom": 0.73, "dimensions_of_bonding": 3, "is_polar": false, "nearest_neighbours_Å": {"Co–Pt": 2.62}, "neighbours": {"Co1": "8 Pt at 2.63 Å and 4 Co at 2.70 Å [cuboctahedron]", "Co2": "8 Pt (4 at 2.62 and 4 at 2.66 Å) and 4 Co at 2.70 Å [cuboctahedron]", "Pt1": "8 Co at 2.66 Å and 4 Pt at 2.70 Å [cuboctahedron]", "Pt2": "4 Co at 2.62 Å and 8 Pt (4 at 2.70 and 4 at 2.86 Å) [cuboctahedron]", "Pt3": "4 Co at 2.63 Å and 8 Pt (4 at 2.70 and 4 at 2.86 Å) [cuboctahedron]"}, "lowest_mixture_of_other_formulas": [{"formula": "Co2Pt3", "space_group": "I4/mmm", "share_of_atoms": 0.625, "formation_energy_eV_per_atom": -0.147, "structure_is_from": "Alexandria"}, {"formula": "CoPt2", "space_group": "I4/mmm", "share_of_atoms": 0.375, "formation_energy_eV_per_atom": -0.152, "structure_is_from": "Alexandria"}], "energy_above_that_mixture_meV_per_atom": 1}, "notes_on_the_results": {"notes": ["The relaxed crystal is itself among the listed phases, one from Alexandria."]}, "run_times": {"relaxation_and_ground_state": ["The learned potential PET-OMat, first guess at the structure, which DFT may not use (8 atoms): 10 s on 4 vCPUs (AMD EPYC).", "Our DFT code, r²SCAN single point, 11 runs: from 14 s (8 atoms, 400 k-points, light settings) to 2.9 min (16 atoms, 200 k-points, spin-polarised, light settings) on 4 vCPUs (AMD EPYC), summing to 13 min.", "Our DFT code, r²SCAN single point, 5 runs (spin-polarised): from 19 s (16 atoms, 200 k-points, light settings) to 4.0 min (32 atoms, 200 k-points, light settings) on 16 vCPUs, summing to 6.7 min.", "Our DFT code, r²SCAN relaxation, 5 runs (spin-polarised): from 72 s (8 atoms, 784 k-points, 4 steps) to 2.5 min (16 atoms, 180 k-points, 7 steps) on 16 vCPUs (AMD EPYC), summing to 9.1 min.", "Our DFT code, r²SCAN single point with band energies (8 atoms, 784 k-points, bands at 198 k-points, spin-polarised): 44 s on 16 vCPUs (AMD EPYC).", "Our DFT code, r²SCAN single point with density of states (8 atoms, 162 k-points, 1,296-point k-mesh for the density of states, spin-polarised): 19 s on 16 vCPUs (AMD EPYC).", "Our DFT code, r²SCAN+SOC single point with density of states (8 atoms, 162 k-points, 1,296-point k-mesh for the density of states): 1.7 min on 16 vCPUs (AMD EPYC).", "Together these used 5.8 vCPU-hours."]}}